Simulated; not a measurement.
{"formula": "Hf8Zr3", "space_group": "R-3m", "property": "relaxed structure and formation energy", "method": {"name": "r²SCAN", "program": "dft", "known_error": "On alloys and other crystals with few anions or none in our tests, it missed measured formation enthalpies by 0.05 eV per atom and volumes by 1.5% on average. Its competing phases and elements may have used any of our builds. Put on one zero, their energies agreed within 0.13 meV per atom in nine of ten, but about one magnetic run in fifty ended in another state."}, "notes": ["A learned potential took the relaxation's first steps, and DFT finished it. No distortion of lower symmetry was looked for, except any that an order of spins or orbitals brings, so the crystal may be unstable against one.", "The values with spin–orbit coupling rest on a further run, with no atom moved. All the others leave it out.", "The hull is built from a list of measured and predicted phases of these elements, in the same method. Most of those were relaxed by a learned potential and then loosely by DFT, which in a few left the potential's cell as it was.", "In our tests the cohesive energies of 22 transition metals missed by 0.4 eV per atom on average, and a compound carries its elements' errors in proportion.", "The states at the Fermi level are averaged over about 0.1 eV.", "A label such as Hf1 counts that element's sites, in the structure's order.", "The formation energy is relative to hcp Hf and ω-Zr (lower in r²SCAN than its usual form).", "Our list of phases has no other structure of this formula, so none was compared."], "structure": {"cell": {"a": 3.176, "c": 85.64}, "sites": [["Hf", "6c", 0, 0, 0.0916], ["Hf", "6c", 0, 0, 0.1816], ["Hf", "6c", 0, 0, 0.3638], ["Hf", "6c", 0, 0, 0.4548], ["Zr", "3a", 0, 0, 0], ["Zr", "6c", 0, 0, 0.2725]], "relaxed_in": "r²SCAN", "before_relaxation": {"source": "a calculated one from the Alexandria database", "space_group": "R-3m", "cell": {"a": 3.176, "c": 85.463}, "sites": [["Hf", "6c", 0, 0, 0.0916], ["Hf", "6c", 0, 0, 0.1817], ["Hf", "6c", 0, 0, 0.3638], ["Hf", "6c", 0, 0, 0.4548], ["Zr", "3a", 0, 0, 0], ["Zr", "6c", 0, 0, 0.2725]]}}, "values": {"formation_energy_eV_per_atom": 0.086, "energy_above_hull_meV_per_atom": 98, "cohesive_energy_eV_per_atom": 6.09, "band_gap_eV": 0.0, "states_at_fermi_level_per_eV_per_atom": 1.37, "unenhanced_sommerfeld_coefficient_mJ_per_K2_per_mol_of_atoms": 3.23, "density_g_per_cm3": 11.33, "volume_Å3_per_atom": 22.67, "magnetic_order": "none", "formation_energy_with_spin_orbit_eV_per_atom": 0.084, "band_gap_with_spin_orbit_eV": 0.0, "states_at_fermi_level_with_spin_orbit_per_eV_per_atom": 1.37, "dimensions_of_bonding": 3, "is_polar": false, "nearest_neighbours_Å": {"Hf–Hf": 3.14, "Zr–Zr": 3.18}, "neighbours": {"Hf1": "9 Hf (3 at 3.14 and 6 at 3.18 Å) and 3 Zr at 3.21 Å [cuboctahedron]", "Hf2": "12 Hf (3 at 3.15, 3 at 3.17 and 6 at 3.18 Å) [cuboctahedron]", "Hf3": "6 Hf at 3.18 Å and 6 Zr (3 at 3.18 and 3 at 3.19 Å) [cuboctahedron]", "Hf4": "12 Hf (3 at 3.14, 3 at 3.17 and 6 at 3.18 Å) [cuboctahedron]", "Zr1": "6 Zr at 3.18 Å and 6 Hf at 3.19 Å [cuboctahedron]", "Zr2": "6 Zr at 3.18 Å and 6 Hf (3 at 3.18 and 3 at 3.21 Å) [cuboctahedron]"}, "lowest_mixture_of_other_formulas": [{"formula": "Hf", "share_of_atoms": 0.591}, {"formula": "HfZr2", "space_group": "P6/mmm", "share_of_atoms": 0.409, "formation_energy_eV_per_atom": -0.03, "structure_is_from": "OQMD"}], "energy_above_that_mixture_meV_per_atom": 98}, "notes_on_the_results": {"notes": ["No lower state came from starting with parallel or opposed spins."]}, "run_times": {"relaxation_and_ground_state": ["The learned potential PET-MAD, first guess at the structure, which DFT may not use (11 atoms): 13 s on 4 vCPUs (AMD EPYC).", "r²SCAN single point, 24 runs (11 atoms): from 14 s (121 k-points, light settings) to 69 s (484 k-points) on 4 vCPUs (Intel Xeon), summing to 15 min.", "r²SCAN single point (22 atoms, 98 k-points, spin-polarised, light settings): 31 s on 16 vCPUs (AMD EPYC).", "r²SCAN relaxation (11 atoms, 169 k-points, 6 steps): 13 s on 16 vCPUs (Intel Xeon).", "r²SCAN single point with band energies (11 atoms, 196 k-points, bands at 113 k-points): 19 s on 16 vCPUs (Intel Xeon).", "r²SCAN single point with density of states (11 atoms, 100 k-points, 800-point k-mesh for the density of states): 30 s on 16 vCPUs (Intel Xeon).", "r²SCAN+SOC single point with density of states (11 atoms, 100 k-points, 800-point k-mesh for the density of states): 62 s on 16 vCPUs (Intel Xeon).", "Together these used 1.7 vCPU-hours."]}}